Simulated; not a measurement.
{"material": "amorphous Be₀.₉Ti₀.₁O₁.₁ on monolayer WSe₂", "family": "amorphous insulators on monolayer channels", "design": {"channel": "WSe2", "host": "Be", "guest": "Ti", "share": 0.1, "nitrogen": 0}, "what": "one periodic stack of amorphous Be₀.₉Ti₀.₁O₁.₁ and monolayer WSe₂, with two interfaces", "formula": "Be72Ti8W12H8O92Se24", "method": "A stack is periodic, with one perfect trigonal prismatic sheet of 12 formula units between the two faces of a film of the insulator. The film was melted and quenched alone by the learned potential PET-MAD, with every mass set to 25 u, and four hydrogens on each face, which extra anions balance (two H₂O in an oxide). Restraints kept it within 21 Å, the anions apart, and each hydrogen on an anion near its face. That potential, with D3's dispersion, laid the sheet on the film and set the stack's height. Then r²SCAN+rVV10 relaxed its atoms for up to about eight steps at Γ, and r²SCAN at one other k-point lined up the sheet and the film's middle by the potentials at their atoms. The insulator's edges are medians over 6 cells of the glass alone, which PET-MAD quenched and r²SCAN relaxed. They are from PBE0 with 1/ε∞ of exact exchange, in one snapshot of PET-MAD's zero-point and 300 K vibrations. The sheet is cut from the 2H crystal, as r²SCAN+rVV10 relaxes that. Its edges are the free sheet's in HSE06, each moved as spin–orbit coupling moves r²SCAN's. The code is our DFT code, but for the crystal, the spin–orbit shifts and the glass's ε∞, which are VASP's.", "check_against_measurements": {"summary": "This method failed its check, against 20 barriers for holes by photoemission on MoS₂ and WS₂ of one or more layers. A change of insulator was 1.31 eV off (root mean square), where 0.5 was allowed and predicting no change gives 1.28. The values were 1.0 eV off, and the worst, one each of TiO₂ and ZnO, 2.5 eV. Three changes of channel on silica were 0.95 eV off, against 0.57. Six conduction edges by internal photoemission were from 0.4 eV too low to 1.4 eV too high. These figures are from before hydrogen was tethered to the anions in the melt. The channel's gap, which the barrier for electrons subtracts, is unchecked, as are the density, the permittivity and the bonds.", "properties": {}}, "caveats": ["The barriers rest on the dipoles of the film's faces, which the potential and the assumed amount of hydrogen set, and the standard errors leave that out. The potential feels no long-range field, and nothing keeps a film unpolarised. So a stack's barriers are for the film's middle, between faces whose own can differ by 2 eV. An insulator that is grown on a sheet may meet it quite differently, and its screening of the sheet's gap isn't included.", "A stack has a gap if r²SCAN gives it over 0.3 eV at its one k-point. The others are averaged in, and the mean is unsound if they are the majority.", "By our own rule, a cell is partly crystallised if its cations' strongest Bragg peak is over half a perfect crystal's. Glassy ones have 0.15 to 0.4 of it, and some lie between.", "The hybrid's gaps of these glasses can miss those of real films by about 2 eV either way. Silica's is 9.9 eV against a measured 8.9 (Afanas'ev and Stesmans, 2000).", "The quick quench leaves defects in some films, such as molecules of water, or silicon with under four anions."], "this_stack": {"electron_barrier_ev": 2.044, "hole_barrier_ev": 2.868, "r2scan_gap_at_one_k_point_ev": 2.293}, "mean_of_all_stacks": {"electron_barrier_ev": 1.904, "hole_barrier_ev": 3.011, "percent_with_a_gap": 100.0}, "partly_crystallised": false, "strongest_bragg_peak_of_the_cations": 0.165, "closest_pair_across_without_hydrogen": {"atoms": "Se–Be", "angstrom": 2.52}, "hydrogens_on_no_anion": 0, "oxygens_with_two_or_more_hydrogens": 0, "quench_ps": 15.0, "structure_from_learned_potential": {"lattice_angstrom": [[11.424, 0.0, 0.0], [-5.712, 9.894, 0.0], [0.0, 0.0, 25.678]], "sites_fractional": [["W", 0.1553, 0.6507, 0.0639], ["Se", 0.8248, 0.3203, 0.9974], ["Se", 0.8248, 0.32, 0.1265], ["W", 0.3242, 0.9885, 0.0632], ["Se", 0.9909, 0.6536, 0.9991], ["Se", 0.9894, 0.6525, 0.1283], ["W", 0.1574, 0.1524, 0.0624], ["Se", 0.8252, 0.8194, 0.9976], ["Se", 0.8239, 0.8201, 0.1278], ["W", 0.3243, 0.4852, 0.0629], ["Se", 0.9911, 0.1525, 0.9972], ["Se", 0.9906, 0.1527, 0.127], ["W", 0.4933, 0.8194, 0.0634], ["Se", 0.1583, 0.4867, 0.9984], ["Se", 0.1571, 0.4844, 0.1279], ["W", 0.4913, 0.3199, 0.0622], ["Se", 0.1575, 0.9854, 0.9978], ["Se", 0.1573, 0.9871, 0.128], ["W", 0.6589, 0.6529, 0.0627], ["Se", 0.3242, 0.3193, 0.9975], ["Se", 0.3244, 0.3187, 0.1273], ["W", 0.8246, 0.9859, 0.0623], ["Se", 0.4917, 0.6519, 0.9987], ["Se", 0.4915, 0.652, 0.1278], ["W", 0.6579, 0.1532, 0.0621], ["Se", 0.3238, 0.8189, 0.0013], ["Se", 0.3247, 0.8199, 0.1277], ["W", 0.8237, 0.4867, 0.0626], ["Se", 0.4904, 0.1523, 0.9973], ["Se", 0.4926, 0.1544, 0.1272], ["W", 0.9905, 0.82, 0.0633], ["Se", 0.6581, 0.4866, 0.9972], ["Se", 0.6573, 0.4859, 0.1274], ["W", 0.9913, 0.3193, 0.0623], ["Se", 0.6571, 0.9853, 0.9976], ["Se", 0.6591, 0.9874, 0.127], ["Be", 0.6461, 0.2673, 0.3566], ["O", 0.4587, 0.0456, 0.5294], ["O", 0.3311, 0.6094, 0.8101], ["Be", 0.1644, 0.7813, 0.6543], ["Be", 0.9457, 0.3272, 0.8554], ["Be", 0.069, 0.5879, 0.5011], ["O", 0.7514, 0.0997, 0.6529], ["Be", 0.2263, 0.162, 0.5185], ["Be", 0.0495, 0.6205, 0.3953], ["O", 0.6567, 0.8217, 0.6685], ["Be", 0.1194, 0.203, 0.4319], ["Be", 0.8002, 0.6364, 0.7432], ["Be", 0.3002, 0.1165, 0.7897], ["Be", 0.0454, 0.6797, 0.862], ["Be", 0.2563, 0.0661, 0.4029], ["Ti", 0.5807, 0.5803, 0.4468], ["O", 0.099, 0.7376, 0.5139], ["Be", 0.9297, 0.3424, 0.5304], ["O", 0.0874, 0.1156, 0.4863], ["O", 0.3165, 0.429, 0.6357], ["O", 0.7492, 0.7392, 0.4245], ["O", 0.4662, 0.641, 0.4421], ["O", 0.6292, 0.8927, 0.4285], ["Be", 0.8713, 0.0866, 0.8219], ["O", 0.6561, 0.279, 0.4935], ["O", 0.0896, 0.4423, 0.8453], ["O", 0.5458, 0.4239, 0.5976], ["Be", 0.4396, 0.9913, 0.8515], ["O", 0.7552, 0.1677, 0.2347], ["O", 0.6711, 0.9655, 0.331], ["O", 0.7549, 0.4642, 0.6517], ["O", 0.444, 0.9323, 0.382], ["O", 0.3193, 0.9266, 0.8892], ["O", 0.1747, 0.5636, 0.6417], ["Be", 0.7896, 0.0162, 0.5439], ["Be", 0.4119, 0.5201, 0.6825], ["Be", 0.2655, 0.0476, 0.6062], ["O", 0.9468, 0.8478, 0.5376], ["Be", 0.1736, 0.4863, 0.4377], ["O", 0.8849, 0.5741, 0.8743], ["Be", 0.4415, 0.7569, 0.8303], ["Ti", 0.3746, 0.923, 0.7428], ["O", 0.7099, 0.268, 0.7183], ["Be", 0.5177, 0.2481, 0.8535], ["Be", 0.9208, 0.8687, 0.679], ["Be", 0.5924, 0.4388, 0.6558], ["O", 0.3563, 0.5844, 0.5634], ["O", 0.2185, 0.0296, 0.547], ["O", 0.941, 0.3612, 0.6868], ["O", 0.9198, 0.0049, 0.6915], ["Be", 0.6981, 0.1717, 0.8335], ["O", 0.8093, 0.315, 0.8516], ["O", 0.263, 0.1815, 0.7467], ["O", 0.6974, 0.4252, 0.3446], ["O", 0.6584, 0.5417, 0.7703], ["O", 0.0171, 0.69, 0.6312], ["O", 0.2674, 0.9689, 0.7941], ["Be", 0.533, 0.4705, 0.7319], ["O", 0.6689, 0.2381, 0.5915], ["O", 0.7287, 0.6972, 0.5964], ["O", 0.8958, 0.5616, 0.7262], ["Be", 0.0576, 0.3696, 0.7244], ["O", 0.0772, 0.2536, 0.7443], ["Be", 0.271, 0.5302, 0.6126], ["O", 0.5651, 0.5571, 0.6783], ["O", 0.4687, 0.4137, 0.4153], ["Be", 0.7666, 0.9688, 0.6526], ["Be", 0.1596, 0.5598, 0.8034], ["Be", 0.7772, 0.5091, 0.3937], ["Be", 0.213, 0.9147, 0.8497], ["Be", 0.2406, 0.3024, 0.7617], ["O", 0.0124, 0.8654, 0.4427], ["O", 0.2751, 0.9743, 0.4474], ["Be", 0.2966, 0.7881, 0.9067], ["O", 0.6526, 0.0139, 0.5555], ["Be", 0.4581, 0.0664, 0.3561], ["Be", 0.9974, 0.6567, 0.7672], ["O", 0.9922, 0.374, 0.5855], ["Be", 0.7235, 0.395, 0.5954], ["O", 0.4174, 0.7625, 0.8936], ["Be", 0.531, 0.7963, 0.6967], ["O", 0.8378, 0.9723, 0.5953], ["Be", 0.8166, 0.4176, 0.7012], ["O", 0.2393, 0.7747, 0.7052], ["Be", 0.6002, 0.9303, 0.7866], ["Be", 0.3135, 0.3364, 0.4084], ["O", 0.0939, 0.6548, 0.8064], ["Ti", 0.7494, 0.1492, 0.3054], ["O", 0.5657, 0.548, 0.5167], ["O", 0.4431, 0.8944, 0.8106], ["O", 0.5299, 0.9146, 0.7263], ["O", 0.4277, 0.0889, 0.7142], ["O", 0.5537, 0.137, 0.8489], ["Be", 0.3083, 0.8767, 0.412], ["Be", 0.6061, 0.4985, 0.8264], ["O", 0.1703, 0.7496, 0.4132], ["O", 0.7052, 0.4802, 0.4462], ["O", 0.2563, 0.3458, 0.8269], ["Be", 0.3712, 0.4991, 0.829], ["Be", 0.9999, 0.2427, 0.5808], ["Ti", 0.0725, 0.8217, 0.5728], ["O", 0.1478, 0.6688, 0.9034], ["Be", 0.6287, 0.7084, 0.8366], ["O", 0.1916, 0.5684, 0.4875], ["Be", 0.9464, 0.1207, 0.4823], ["Be", 0.6802, 0.5648, 0.5637], ["Be", 0.795, 0.2207, 0.6875], ["Be", 0.9807, 0.9418, 0.4882], ["Be", 0.7754, 0.426, 0.861], ["Be", 0.3374, 0.0498, 0.5038], ["Be", 0.2373, 0.6318, 0.6952], ["O", 0.2247, 0.1813, 0.3987], ["Ti", 0.5341, 0.2974, 0.4517], ["Ti", 0.9566, 0.2992, 0.38], ["O", 0.9697, 0.2047, 0.8561], ["O", 0.4326, 0.804, 0.5035], ["Be", 0.0293, 0.4448, 0.637], ["Be", 0.3276, 0.6531, 0.5165], ["O", 0.7681, 0.4994, 0.5509], ["Be", 0.5041, 0.7843, 0.458], ["O", 0.9622, 0.178, 0.4237], ["O", 0.2068, 0.3732, 0.4263], ["Be", 0.5922, 0.1796, 0.5387], ["O", 0.9285, 0.4516, 0.4956], ["Be", 0.5086, 0.9443, 0.5305], ["Ti", 0.4186, 0.4534, 0.5662], ["Be", 0.8786, 0.6205, 0.6636], ["O", 0.518, 0.5563, 0.8474], ["Be", 0.3277, 0.562, 0.7513], ["O", 0.1671, 0.5155, 0.7413], ["Be", 0.8518, 0.8396, 0.5836], ["O", 0.5243, 0.1985, 0.3963], ["Be", 0.3517, 0.1908, 0.697], ["O", 0.2749, 0.2941, 0.5537], ["Be", 0.9927, 0.0941, 0.7399], ["Be", 0.5745, 0.9299, 0.3822], ["Be", 0.8937, 0.7442, 0.4189], ["O", 0.9996, 0.9082, 0.6278], ["O", 0.2882, 0.1661, 0.6412], ["O", 0.3681, 0.2029, 0.841], ["O", 0.3785, 0.2082, 0.4881], ["O", 0.3943, 0.6534, 0.6988], ["O", 0.3731, 0.4497, 0.7418], ["O", 0.8214, 0.7166, 0.6888], ["Be", 0.6829, 0.6995, 0.6552], ["O", 0.9168, 0.6312, 0.3911], ["Be", 0.2299, 0.2572, 0.6182], ["O", 0.3025, 0.0322, 0.3485], ["Ti", 0.9317, 0.8559, 0.8269], ["O", 0.9117, 0.1903, 0.5284], ["O", 0.7301, 0.0678, 0.8081], ["O", 0.8373, 0.9616, 0.4885], ["O", 0.7834, 0.2632, 0.3713], ["O", 0.9415, 0.0108, 0.7952], ["O", 0.5851, 0.1466, 0.3134], ["O", 0.0632, 0.4857, 0.3948], ["Be", 0.7461, 0.8706, 0.4448], ["O", 0.7747, 0.7579, 0.8574], ["O", 0.9362, 0.2238, 0.3158], ["Be", 0.6877, 0.1152, 0.6025], ["O", 0.0722, 0.1929, 0.6158], ["O", 0.5877, 0.7972, 0.8093], ["O", 0.6291, 0.3955, 0.8567], ["Be", 0.9824, 0.041, 0.6285], ["O", 0.0624, 0.8389, 0.8649], ["O", 0.2346, 0.9023, 0.6187], ["Be", 0.5631, 0.2276, 0.7122], ["Be", 0.1273, 0.8281, 0.4565], ["Be", 0.1158, 0.3196, 0.8411], ["O", 0.5114, 0.3294, 0.7024], ["Be", 0.7786, 0.4384, 0.4981], ["O", 0.9308, 0.7498, 0.7759], ["H", 0.7485, 0.4609, 0.3132], ["H", 0.2822, 0.0752, 0.3207], ["H", 0.673, 0.1562, 0.2196], ["H", 0.7338, 0.9336, 0.3359], ["H", 0.3321, 0.2666, 0.8432], ["H", 0.139, 0.5815, 0.8952], ["H", 0.8408, 0.6247, 0.8837], ["H", 0.4344, 0.7049, 0.9159]]}, "structure_after_r2scan": {"lattice_angstrom": [[11.424, 0.0, 0.0], [-5.712, 9.894, 0.0], [0.0, 0.0, 25.678]], "sites_fractional": [["W", 0.1533, 0.6488, 0.067], ["Se", 0.8222, 0.3178, 0.0006], ["Se", 0.8226, 0.3183, 0.1302], ["W", 0.3218, 0.9856, 0.0666], ["Se", 0.9885, 0.6515, 0.0019], ["Se", 0.9873, 0.6501, 0.1318], ["W", 0.1548, 0.15, 0.0662], ["Se", 0.8229, 0.8172, 0.0011], ["Se", 0.8218, 0.8177, 0.1313], ["W", 0.3216, 0.4833, 0.0665], ["Se", 0.9888, 0.1502, 0.0007], ["Se", 0.988, 0.1505, 0.1312], ["W", 0.4901, 0.8171, 0.0665], ["Se", 0.1556, 0.4841, 0.0014], ["Se", 0.1545, 0.4823, 0.1316], ["W", 0.4892, 0.3175, 0.066], ["Se", 0.1553, 0.9838, 0.0011], ["Se", 0.1554, 0.9847, 0.1318], ["W", 0.6559, 0.6502, 0.0662], ["Se", 0.3216, 0.3169, 0.0011], ["Se", 0.322, 0.3167, 0.1312], ["W", 0.8219, 0.9841, 0.0659], ["Se", 0.489, 0.6494, 0.0017], ["Se", 0.4891, 0.65, 0.1314], ["W", 0.6553, 0.1502, 0.0657], ["Se", 0.3212, 0.8169, 0.0038], ["Se", 0.3222, 0.8173, 0.1313], ["W", 0.8216, 0.4846, 0.0659], ["Se", 0.4882, 0.1505, 0.0008], ["Se", 0.4899, 0.1515, 0.1312], ["W", 0.9892, 0.8179, 0.0667], ["Se", 0.6554, 0.4841, 0.0006], ["Se", 0.6553, 0.4837, 0.1312], ["W", 0.9889, 0.3169, 0.0659], ["Se", 0.6551, 0.9833, 0.0005], ["Se", 0.6556, 0.9837, 0.1309], ["Be", 0.6445, 0.2667, 0.3562], ["O", 0.4592, 0.0477, 0.529], ["O", 0.3324, 0.6099, 0.8098], ["Be", 0.1656, 0.78, 0.6532], ["Be", 0.9467, 0.3274, 0.8542], ["Be", 0.0689, 0.5887, 0.5001], ["O", 0.7526, 0.1008, 0.6519], ["Be", 0.2254, 0.1624, 0.5178], ["Be", 0.0484, 0.6213, 0.3939], ["O", 0.6569, 0.8221, 0.668], ["Be", 0.1184, 0.2032, 0.4308], ["Be", 0.8022, 0.6384, 0.7428], ["Be", 0.3, 0.1155, 0.7888], ["Be", 0.0462, 0.6792, 0.863], ["Be", 0.2555, 0.0659, 0.4019], ["Ti", 0.5806, 0.5806, 0.4458], ["O", 0.0984, 0.738, 0.5128], ["Be", 0.9321, 0.3442, 0.5294], ["O", 0.0869, 0.1163, 0.4857], ["O", 0.3168, 0.4306, 0.6352], ["O", 0.7493, 0.7402, 0.4242], ["O", 0.4664, 0.6421, 0.442], ["O", 0.6293, 0.8942, 0.428], ["Be", 0.873, 0.0869, 0.8208], ["O", 0.6553, 0.2808, 0.4926], ["O", 0.0915, 0.4429, 0.8459], ["O", 0.5451, 0.4242, 0.597], ["Be", 0.4423, 0.9918, 0.8514], ["O", 0.7535, 0.1637, 0.2342], ["O", 0.6717, 0.9672, 0.3305], ["O", 0.7558, 0.4653, 0.6509], ["O", 0.4442, 0.9333, 0.3812], ["O", 0.3214, 0.9265, 0.8886], ["O", 0.1768, 0.5668, 0.6411], ["Be", 0.789, 0.0147, 0.5434], ["Be", 0.4122, 0.5205, 0.682], ["Be", 0.2659, 0.0469, 0.6055], ["O", 0.947, 0.8481, 0.5368], ["Be", 0.1727, 0.4869, 0.4362], ["O", 0.8861, 0.5732, 0.875], ["Be", 0.4434, 0.7577, 0.8298], ["Ti", 0.3746, 0.9234, 0.7425], ["O", 0.7113, 0.2686, 0.7176], ["Be", 0.5201, 0.2485, 0.8525], ["Be", 0.9244, 0.8696, 0.6789], ["Be", 0.5918, 0.4389, 0.655], ["O", 0.3569, 0.5858, 0.5622], ["O", 0.2175, 0.0295, 0.5463], ["O", 0.9432, 0.3623, 0.6854], ["O", 0.9231, 0.0055, 0.6909], ["Be", 0.7004, 0.1729, 0.8312], ["O", 0.8116, 0.3169, 0.8479], ["O", 0.2609, 0.1795, 0.7458], ["O", 0.6964, 0.4241, 0.3436], ["O", 0.6602, 0.5447, 0.7699], ["O", 0.0177, 0.6895, 0.63], ["O", 0.2664, 0.9678, 0.7936], ["Be", 0.5343, 0.4722, 0.7318], ["O", 0.6716, 0.2395, 0.5901], ["O", 0.728, 0.6973, 0.5954], ["O", 0.8973, 0.5618, 0.7261], ["Be", 0.0588, 0.3706, 0.7237], ["O", 0.0781, 0.2543, 0.7433], ["Be", 0.2726, 0.5328, 0.6118], ["O", 0.5658, 0.5578, 0.6778], ["O", 0.4674, 0.414, 0.4146], ["Be", 0.7658, 0.9686, 0.6514], ["Be", 0.1604, 0.5604, 0.8039], ["Be", 0.7766, 0.5102, 0.392], ["Be", 0.2143, 0.9141, 0.8495], ["Be", 0.2401, 0.3018, 0.7613], ["O", 0.0127, 0.8669, 0.4418], ["O", 0.2749, 0.9745, 0.4466], ["Be", 0.2986, 0.7883, 0.9062], ["O", 0.6516, 0.0115, 0.5551], ["Be", 0.4576, 0.067, 0.355], ["Be", 0.9998, 0.6579, 0.767], ["O", 0.9984, 0.3775, 0.5839], ["Be", 0.7267, 0.3963, 0.5946], ["O", 0.4198, 0.7632, 0.8935], ["Be", 0.5312, 0.7967, 0.6963], ["O", 0.8387, 0.9718, 0.5947], ["Be", 0.8167, 0.4189, 0.7008], ["O", 0.2386, 0.7749, 0.705], ["Be", 0.6019, 0.9311, 0.7854], ["Be", 0.3121, 0.3362, 0.4076], ["O", 0.095, 0.6556, 0.8069], ["Ti", 0.7491, 0.1506, 0.3048], ["O", 0.5656, 0.546, 0.5157], ["O", 0.4438, 0.8948, 0.81], ["O", 0.5295, 0.9146, 0.7256], ["O", 0.4288, 0.0899, 0.7141], ["O", 0.5564, 0.1374, 0.8479], ["Be", 0.3086, 0.8767, 0.4113], ["Be", 0.6083, 0.5001, 0.8264], ["O", 0.1699, 0.7499, 0.412], ["O", 0.705, 0.4812, 0.4447], ["O", 0.2565, 0.3459, 0.8264], ["Be", 0.372, 0.4992, 0.829], ["Be", 0.0021, 0.2437, 0.5796], ["Ti", 0.0735, 0.8231, 0.572], ["O", 0.1496, 0.6694, 0.9046], ["Be", 0.6303, 0.7093, 0.8356], ["O", 0.1915, 0.569, 0.4863], ["Be", 0.9452, 0.1207, 0.4814], ["Be", 0.6799, 0.5645, 0.5631], ["Be", 0.7973, 0.222, 0.6868], ["Be", 0.9805, 0.9422, 0.4875], ["Be", 0.7772, 0.4265, 0.8597], ["Be", 0.3373, 0.0504, 0.5029], ["Be", 0.2381, 0.6329, 0.695], ["O", 0.2238, 0.1811, 0.3978], ["Ti", 0.5327, 0.2984, 0.4509], ["Ti", 0.9532, 0.2992, 0.3801], ["O", 0.97, 0.2045, 0.8556], ["O", 0.4308, 0.8057, 0.5022], ["Be", 0.0314, 0.4473, 0.6359], ["Be", 0.3275, 0.6542, 0.5153], ["O", 0.7681, 0.4998, 0.55], ["Be", 0.5038, 0.7859, 0.4569], ["O", 0.9606, 0.1756, 0.4226], ["O", 0.2058, 0.3737, 0.4253], ["Be", 0.5917, 0.1825, 0.5379], ["O", 0.9281, 0.4518, 0.4945], ["Be", 0.5082, 0.9452, 0.5297], ["Ti", 0.419, 0.455, 0.5653], ["Be", 0.8801, 0.6219, 0.6626], ["O", 0.519, 0.5568, 0.8471], ["Be", 0.3281, 0.5619, 0.7511], ["O", 0.1676, 0.5163, 0.7411], ["Be", 0.8513, 0.8392, 0.5825], ["O", 0.5223, 0.1987, 0.3958], ["Be", 0.3518, 0.1912, 0.6963], ["O", 0.2753, 0.2953, 0.553], ["Be", 0.9958, 0.0949, 0.7393], ["Be", 0.5756, 0.9319, 0.3813], ["Be", 0.8935, 0.7456, 0.4179], ["O", 0.0027, 0.9092, 0.6274], ["O", 0.2901, 0.1667, 0.6402], ["O", 0.3711, 0.2038, 0.8391], ["O", 0.3765, 0.208, 0.4868], ["O", 0.395, 0.6539, 0.6986], ["O", 0.3738, 0.4498, 0.7413], ["O", 0.8231, 0.7173, 0.6879], ["Be", 0.6836, 0.7002, 0.6547], ["O", 0.916, 0.6329, 0.3901], ["Be", 0.231, 0.2578, 0.6174], ["O", 0.3018, 0.0326, 0.3473], ["Ti", 0.9343, 0.8568, 0.8266], ["O", 0.9119, 0.1912, 0.5277], ["O", 0.7321, 0.0682, 0.8061], ["O", 0.8365, 0.9613, 0.4882], ["O", 0.7794, 0.2599, 0.3728], ["O", 0.9449, 0.0119, 0.7946], ["O", 0.5845, 0.1476, 0.3129], ["O", 0.0616, 0.4861, 0.3937], ["Be", 0.7459, 0.8713, 0.444], ["O", 0.7763, 0.7578, 0.8564], ["O", 0.9359, 0.2297, 0.3154], ["Be", 0.6875, 0.1148, 0.6016], ["O", 0.0731, 0.1927, 0.6147], ["O", 0.5889, 0.7974, 0.8079], ["O", 0.6308, 0.3961, 0.8559], ["Be", 0.9839, 0.0415, 0.6285], ["O", 0.0638, 0.8388, 0.865], ["O", 0.2364, 0.9013, 0.6175], ["Be", 0.5641, 0.2284, 0.7119], ["Be", 0.1269, 0.8285, 0.4554], ["Be", 0.117, 0.32, 0.8422], ["O", 0.5119, 0.3298, 0.7019], ["Be", 0.7788, 0.4395, 0.4969], ["O", 0.9342, 0.7524, 0.7749], ["H", 0.7389, 0.4584, 0.3105], ["H", 0.283, 0.077, 0.3195], ["H", 0.6696, 0.1493, 0.2194], ["H", 0.7337, 0.9336, 0.3342], ["H", 0.335, 0.2672, 0.8421], ["H", 0.14, 0.5812, 0.8972], ["H", 0.8427, 0.6234, 0.8861], ["H", 0.4336, 0.701, 0.9144]]}, "definitions": "The barrier for holes is the channel's valence edge less the insulator's, and that for electrons is the insulator's conduction edge less the channel's. By our own rule, the glass's valence edge passes over one filled level for every 20 anions, which in oxides usually puts it 0.2 to 0.7 eV under the highest, and with nitrogen can put it further. Its conduction edge passes over up to as many empty levels that are spread over fewer than ten atoms.", "run_times": ["r²SCAN and HSE06 on the channel in our DFT code, 2 runs (3 to 12 atoms): 24 to 45 s each on 16 vCPUs (AMD EPYC, Intel Xeon).", "melt, quench and vibrations of the glass with PET-MAD, 6 runs (143 atoms): 4,485 to 5,767 s each on 4 vCPUs (AMD EPYC).", "r²SCAN relaxation of the glass in our DFT code, 6 runs (143 atoms): 129 to 551 s each on 16 vCPUs (AMD EPYC, Intel Xeon).", "levels of the glass in our DFT code, once with HSE06 and twice with dielectric-dependent PBE0, 6 runs (143 atoms): 207 to 788 s each on 16 vCPUs (AMD EPYC, Intel Xeon).", "melt and quench of the film with PET-MAD, 16 runs (180 atoms): 1,360 to 6,644 s each on 4 vCPUs (AMD EPYC, Intel Xeon).", "relaxation of the sheet on the film with PET-MAD and D3, 16 runs (216 atoms): 603 to 1,295 s each on 4 vCPUs (AMD EPYC).", "r²SCAN+rVV10 relaxation of the stack in our DFT code, 16 runs (216 atoms): 62 to 134 s each on 16 vCPUs (AMD EPYC, Intel Xeon)."]}